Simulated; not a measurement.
{"material": "amorphous SiO₂/largely crystalline HfO₂ with an oxide layer of 75% Sr and 25% V", "family": "dipole layers between amorphous silica and largely crystalline hafnia", "design": {"dopant": "V", "codopant": "Sr", "share": 75}, "added_cations_1e14_per_cm2": {"Sr": 5.44, "V": 1.81}, "method": "Learned potentials made this structure. NEP89 quenched the two films, and PET-MAD relaxed them, and then, with every mass set to 25 u, melted the middle of the stack at 5000 K, held it at 3200 K for 4.5 ps, cooled it to 1400 K in 9 ps and then to 100 K, and relaxed it. r²SCAN at 500 eV (PAW, Γ point, dipole correction) then relaxed it for up to 12 steps, towards 0.12 eV/Å. Atoms tagged 0 stayed where the potentials put them, and those tagged 2 moved as one body. The undoped stacks' and crystalline oxides' values were calculated beforehand in the DFT code, with the same PAW files. A threshold shift is the vacuum step of a blank, which is the same stack with a layer of HfO₂, less this stack's.", "check_against_measurements": "This method missed its check: for six elements, differences between mean shifts were 0.32 V off, where 0.25 was allowed and predicting no change gives 0.44. That supports a large change's direction, and not its size. The other quantities are unchecked. Measured with Sr alone, in other stacks: the most negative of five caps of unknown dose (Kirsch et al., Applied Physics Letters, 2008), whose shifts were 0.25 to 0.6 V in size (Sivasubramani et al., VLSI Symposium 2007). No measured shift was compared for V.", "limits": "There is no silicon channel, gate metal or fixed charge, and the layer was put at the interface by hand. The potentials have no explicit long-range electrostatics. PET-MAD's energies favour large dipoles more than r²SCAN's do, so it probably exaggerates differences between layers. The slab's free faces can set its gap. The melt's height is fixed by an assumed volume for each oxide, which the added thickness mostly repeats.", "note": "This is one small glass. Its step scatters from glass to glass by 0.6 to 1.2 V, depending on the layer, so only the mean of many is a prediction. A state's shares are as the DFT code divides it among the atoms, and another division would give other shares.", "zero_of_the_shifts": "The blank only adds HfO₂ to HfO₂, which should shift nothing, yet its vacuum step lies 0.26 ± 0.05 V from that of the stack with no layer, for an unknown cause. So the zero of these shifts is unsure by about that much, and those from the blank were mostly more negative than the measured ones.", "threshold_shift_of_all_cells_V": {"mean": -0.966, "standard_error": 0.083, "cells": 128, "mean_from_the_stack_with_no_layer": -0.702}, "r2SCAN": {"vacuum_step_hafnia_less_silica_eV": 0.366, "slab_gap_eV": 3.27, "highest_filled_state_shares": {"Si": 0.0, "O": 0.95, "Hf": 0.04, "Sr": 0.0, "V": 0.0}, "lowest_empty_state_shares": {"Si": 0.01, "O": 0.3, "Hf": 0.01, "Sr": 0.02, "V": 0.66}, "threshold_shift_V": -1.218, "largest_force_left_eV_per_angstrom": 0.111, "dopants": {"Sr": {"effective_coordination_number": 5.35, "oxygen_bond_angstrom": 2.526, "share_of_its_oxygens_on_Si": 0.29, "share_of_its_oxygens_on_Hf": 0.5}, "V": {"effective_coordination_number": 3.89, "oxygen_bond_angstrom": 1.706, "share_of_its_oxygens_on_Si": 0.12, "share_of_its_oxygens_on_Hf": 0.12}}, "Si_O_Si_bridges": 46, "oxygens_on_one_Si": 4, "O_O_bonds": 0}, "structure_from_the_learned_potentials": {"cell_angstrom": [10.5, 10.5, 29.0], "elements": "Si O Si O O O O O O Si O O O O Si Si O Si O Si O O O O Si O Si Si O O Si O O Si Si Si O O O Si O Si O O O Si Si Si Si O O O O O O O O O O O Si Si O O Si O O Si O O O O O O O Hf Hf O O Hf O O O Hf O O Hf O Hf O O Hf O Hf O O Hf Hf O O Hf O O Hf O O O O Hf Hf Hf O O O O O Hf O Hf O O O O O O O O Hf Hf O O O Hf Hf Hf O O O O O O Hf Hf O Sr Sr O O O Sr O O Sr O V O O O O Sr Sr V O", "tags": "0001010000110101000111100111100111110110010100100001100100011101111000111121211111212121212121111122121121212222111221222221121112212212122212221111111111111111111", "positions_angstrom": [[9.522, 5.212, 6.274], [1.116, 10.161, 7.484], [8.882, 2.516, 6.267], [4.119, 10.401, 11.52], [2.77, 6.05, 5.441], [10.235, 0.148, 12.52], [8.828, 3.955, 5.49], [6.67, 3.954, 8.84], [2.35, 8.626, 5.559], [1.227, 9.735, 5.894], [0.409, 8.114, 12.45], [9.173, 5.44, 12.552], [7.623, 1.512, 6.0], [4.52, 8.349, 9.873], [9.323, 7.994, 6.213], [3.196, 4.519, 9.033], [2.025, 3.406, 5.179], [4.542, 7.228, 8.724], [2.175, 1.933, 7.229], [3.763, 1.162, 10.57], [8.596, 0.989, 10.556], [0.732, 1.703, 9.411], [2.661, 2.125, 11.265], [5.944, 7.46, 7.905], [6.15, 8.318, 6.525], [5.724, 8.565, 12.179], [8.678, 5.783, 11.08], [10.366, 7.878, 9.326], [3.052, 0.558, 9.229], [8.635, 5.38, 7.641], [1.447, 2.0, 5.772], [7.332, 9.195, 10.212], [5.351, 1.796, 10.545], [7.195, 8.21, 11.517], [9.446, 1.479, 11.926], [1.308, 2.731, 10.566], [1.71, 0.561, 5.051], [4.158, 3.244, 9.159], [3.031, 8.088, 12.069], [3.375, 7.465, 6.009], [9.518, 6.581, 5.431], [9.844, 9.132, 13.067], [7.717, 8.217, 6.106], [4.094, 5.82, 9.443], [3.365, 7.484, 7.635], [2.111, 4.739, 6.155], [1.61, 7.276, 11.711], [8.258, 4.146, 8.616], [6.875, 0.624, 7.166], [3.033, 4.495, 7.45], [9.944, 7.774, 7.719], [8.298, 8.79, 12.562], [0.082, 2.647, 11.62], [5.924, 9.937, 6.618], [8.842, 2.826, 7.865], [9.919, 9.413, 9.685], [4.935, 7.755, 5.554], [0.576, 4.932, 6.653], [10.242, 9.147, 5.525], [1.328, 7.576, 10.04], [8.497, 10.17, 9.581], [5.656, 2.712, 9.169], [5.98, 1.523, 8.158], [9.455, 6.858, 10.167], [4.283, 8.793, 11.392], [8.715, 4.436, 10.146], [7.241, 6.617, 11.243], [1.67, 0.915, 8.382], [10.326, 1.927, 5.895], [8.086, 10.448, 8.011], [1.826, 4.13, 9.856], [1.786, 5.854, 12.361], [4.91, 8.84, 19.979], [10.16, 1.142, 18.241], [1.402, 4.69, 23.944], [10.376, 7.942, 16.35], [8.407, 6.135, 22.414], [10.103, 4.067, 18.176], [1.194, 6.33, 20.182], [10.086, 7.844, 19.86], [3.042, 8.913, 18.079], [1.45, 6.763, 16.265], [6.65, 2.3, 21.938], [10.237, 2.551, 19.699], [1.395, 2.247, 23.881], [1.36, 8.885, 19.948], [3.151, 3.543, 23.52], [10.008, 6.598, 18.14], [6.652, 3.55, 23.525], [4.966, 1.25, 20.288], [4.905, 9.941, 23.941], [3.163, 2.31, 19.826], [10.149, 7.542, 21.923], [3.258, 7.756, 19.763], [6.823, 3.96, 18.105], [1.333, 1.178, 20.296], [8.403, 10.397, 18.721], [1.429, 10.263, 18.405], [6.655, 10.27, 22.127], [8.408, 9.947, 23.939], [6.653, 2.53, 19.717], [3.155, 5.014, 22.129], [1.128, 9.724, 16.443], [6.642, 7.845, 19.789], [10.152, 10.269, 22.117], [8.453, 6.389, 20.27], [3.15, 2.292, 21.933], [3.15, 6.144, 18.416], [4.905, 0.884, 22.419], [10.155, 8.796, 23.507], [1.403, 0.881, 22.406], [10.144, 2.296, 21.927], [4.716, 3.578, 19.389], [8.428, 3.664, 20.053], [8.413, 1.184, 20.293], [8.403, 2.254, 23.89], [4.905, 6.132, 22.417], [9.301, 6.537, 15.271], [3.156, 8.795, 23.511], [6.665, 7.548, 21.932], [3.159, 7.541, 21.928], [3.157, 10.266, 22.12], [4.899, 4.693, 23.949], [7.746, 4.362, 14.82], [9.92, 9.066, 18.114], [1.404, 7.499, 23.876], [2.864, 1.185, 18.236], [1.246, 5.398, 18.425], [8.392, 5.134, 18.665], [8.415, 7.504, 23.889], [6.654, 5.02, 22.135], [4.462, 0.353, 15.825], [8.403, 0.888, 22.412], [1.404, 6.127, 22.41], [5.048, 5.239, 18.27], [4.898, 2.25, 23.894], [1.651, 3.679, 19.492], [4.91, 7.5, 23.887], [8.404, 4.698, 23.945], [10.154, 5.014, 22.125], [4.958, 6.355, 20.247], [6.66, 8.797, 23.517], [10.15, 3.544, 23.516], [1.406, 9.941, 23.931], [3.081, 8.715, 15.629], [4.969, 10.415, 18.158], [9.859, 9.166, 14.669], [6.984, 1.34, 18.143], [6.732, 6.452, 18.277], [2.25, 4.834, 14.585], [8.412, 1.89, 13.045], [4.805, 2.06, 13.782], [6.088, 3.031, 15.917], [10.432, 4.043, 14.738], [3.549, 1.277, 14.687], [2.459, 2.448, 15.3], [4.557, 4.768, 16.443], [8.437, 8.982, 20.239], [2.546, 0.115, 14.0], [6.394, 0.773, 12.583], [0.334, 1.177, 15.052], [9.155, 5.073, 14.354], [6.969, 9.125, 18.202]]}, "structure_after_r2SCAN": {"cell_angstrom": [10.5, 10.5, 29.0], "elements": "Si O Si O O O O O O Si O O O O Si Si O Si O Si O O O O Si O Si Si O O Si O O Si Si Si O O O Si O Si O O O Si Si Si Si O O O O O O O O O O O Si Si O O Si O O Si O O O O O O O Hf Hf O O Hf O O O Hf O O Hf O Hf O O Hf O Hf O O Hf Hf O O Hf O O Hf O O O O Hf Hf Hf O O O O O Hf O Hf O O O O O O O O Hf Hf O O O Hf Hf Hf O O O O O O Hf Hf O Sr Sr O O O Sr O O Sr O V O O O O Sr Sr V O", "tags": "0001010000110101000111100111100111110110010100100001100100011101111000111121211111212121212121111122121121212222111221222221121112212212122212221111111111111111111", "positions_angstrom": [[9.522, 5.212, 6.274], [1.116, 10.161, 7.484], [8.882, 2.516, 6.267], [4.18, 10.436, 11.503], [2.77, 6.05, 5.441], [10.251, 0.191, 12.189], [8.828, 3.955, 5.49], [6.67, 3.954, 8.84], [2.35, 8.626, 5.559], [1.227, 9.735, 5.894], [0.438, 8.202, 12.502], [9.182, 5.547, 12.474], [7.623, 1.512, 6.0], [4.495, 8.344, 9.874], [9.323, 7.994, 6.213], [3.207, 4.515, 9.03], [2.025, 3.406, 5.179], [4.542, 7.228, 8.724], [2.175, 1.933, 7.229], [3.781, 1.196, 10.557], [8.509, 1.099, 10.464], [0.718, 1.71, 9.386], [2.649, 2.149, 11.211], [5.944, 7.46, 7.905], [6.15, 8.318, 6.525], [5.716, 8.548, 12.172], [8.678, 5.837, 11.008], [10.356, 7.959, 9.31], [3.054, 0.558, 9.228], [8.635, 5.38, 7.641], [1.447, 2.0, 5.772], [7.238, 9.258, 10.162], [5.37, 1.809, 10.544], [7.165, 8.24, 11.442], [9.41, 1.539, 11.811], [1.296, 2.754, 10.53], [1.71, 0.561, 5.051], [4.165, 3.238, 9.145], [3.018, 8.214, 12.108], [3.375, 7.465, 6.009], [9.518, 6.581, 5.431], [9.818, 9.286, 12.904], [7.717, 8.217, 6.106], [4.116, 5.814, 9.428], [3.365, 7.484, 7.635], [2.111, 4.739, 6.155], [1.603, 7.412, 11.656], [8.258, 4.146, 8.616], [6.875, 0.624, 7.166], [3.033, 4.495, 7.45], [9.944, 7.774, 7.719], [8.32, 8.803, 12.409], [0.048, 2.724, 11.559], [5.924, 9.937, 6.618], [8.842, 2.826, 7.865], [9.842, 9.455, 9.681], [4.935, 7.755, 5.554], [0.576, 4.932, 6.653], [10.242, 9.147, 5.525], [1.332, 7.774, 10.015], [8.431, 10.222, 9.584], [5.666, 2.71, 9.178], [5.98, 1.523, 8.158], [9.511, 6.875, 10.12], [4.296, 8.83, 11.383], [8.722, 4.459, 10.129], [7.232, 6.656, 11.108], [1.67, 0.915, 8.382], [10.326, 1.927, 5.895], [8.086, 10.448, 8.011], [1.818, 4.142, 9.811], [1.822, 5.945, 12.142], [4.945, 9.397, 19.457], [10.184, 1.722, 17.643], [1.42, 5.272, 23.423], [10.411, 8.411, 16.012], [8.425, 6.717, 21.893], [10.106, 4.641, 17.684], [1.23, 6.9, 19.681], [10.099, 8.424, 19.395], [3.078, 9.45, 17.586], [1.48, 7.197, 15.915], [6.668, 2.882, 21.417], [10.246, 3.114, 19.159], [1.413, 2.829, 23.36], [1.401, 9.444, 19.471], [3.169, 4.125, 22.999], [10.017, 7.165, 17.704], [6.67, 4.132, 23.004], [4.991, 1.812, 19.757], [4.923, 10.523, 23.42], [3.177, 2.856, 19.307], [10.167, 8.124, 21.402], [3.292, 8.298, 19.271], [6.804, 4.526, 17.652], [1.332, 1.732, 19.749], [8.422, 10.965, 18.2], [1.478, 10.788, 17.937], [6.673, 10.851, 21.606], [8.426, 10.529, 23.418], [6.658, 3.09, 19.219], [3.173, 5.596, 21.608], [1.172, 10.158, 15.977], [6.678, 8.41, 19.27], [10.169, 10.851, 21.596], [8.452, 6.973, 19.754], [3.168, 2.874, 21.412], [3.183, 6.688, 17.935], [4.923, 1.466, 21.898], [10.173, 9.378, 22.986], [1.421, 1.463, 21.885], [10.162, 2.878, 21.406], [4.701, 4.132, 18.862], [8.44, 4.234, 19.545], [8.442, 1.765, 19.75], [8.421, 2.836, 23.369], [4.923, 6.714, 21.896], [9.356, 6.853, 15.035], [3.174, 9.377, 22.99], [6.683, 8.13, 21.411], [3.176, 8.123, 21.407], [3.175, 10.847, 21.599], [4.917, 5.275, 23.428], [8.036, 4.48, 14.83], [9.97, 9.649, 17.676], [1.422, 8.081, 23.355], [2.91, 1.702, 17.717], [1.269, 5.962, 17.931], [8.396, 5.691, 18.166], [8.432, 8.086, 23.368], [6.672, 5.602, 21.614], [4.714, 0.66, 15.157], [8.421, 1.47, 21.891], [1.422, 6.709, 21.889], [5.065, 5.812, 17.788], [4.916, 2.832, 23.373], [1.679, 4.216, 18.931], [4.928, 8.082, 23.366], [8.422, 5.28, 23.424], [10.172, 5.596, 21.604], [4.994, 6.915, 19.726], [6.678, 9.379, 22.996], [10.168, 4.126, 22.995], [1.424, 10.523, 23.41], [3.102, 9.095, 15.19], [5.003, 10.94, 17.637], [9.655, 9.542, 14.463], [6.986, 1.914, 17.61], [6.746, 7.019, 17.744], [2.55, 5.22, 14.386], [8.449, 1.892, 13.014], [4.722, 2.535, 13.298], [6.059, 3.468, 15.589], [10.716, 4.41, 14.597], [3.581, 1.701, 14.287], [2.646, 2.859, 15.101], [4.589, 5.325, 15.936], [8.438, 9.576, 19.736], [2.471, 0.627, 13.646], [6.321, 0.836, 12.819], [0.33, 1.77, 14.885], [9.338, 5.321, 14.268], [7.022, 9.676, 17.656]]}, "run_times": ["melt and quench of 2 cells with the learned potential PET-MAD, 64 runs (163 atoms): 2,560 to 5,248 s each on 4 vCPUs (AMD EPYC, Intel Xeon).", "r²SCAN relaxation, 128 runs (163 atoms): 107 to 1,574 s each on 16 vCPUs (AMD EPYC, Intel Xeon).", "HSE06 single point, 4 runs (163 atoms): 439 to 1,027 s each on 16 vCPUs (AMD EPYC, Intel Xeon)."]}